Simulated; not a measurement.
{"formula": "ZnIn4P4S", "space_group": "R3m", "property": "quasiparticle band gap", "method": {"name": "G₀W₀ from r²SCAN, without phonons or spin–orbit coupling, but for the values that name the coupling", "program": "dft", "known_error": "In our tests on 16 semiconductors with heavy atoms, none an oxide, G₀W₀ from r²SCAN missed the measured band gap by 0.2 eV on average without spin–orbit coupling, and by 0.13 with it."}, "notes": ["For the gap with spin–orbit coupling, each band edge is moved as the coupling moves it in r²SCAN.", "The DFT code gives the quasiparticle levels, and our own scripts extrapolate them in plane waves and k-points and interpolate them onto a denser mesh of k-points."], "structure": {"cell": {"a": 4.113, "c": 50.026}, "sites": [["Zn", "3a", 0, 0, 0], ["In", "3a", 0, 0, 0.2001], ["In", "3a", 0, 0, 0.3966], ["In", "3a", 0, 0, 0.6015], ["In", "3a", 0, 0, 0.7983], ["P", "3a", 0, 0, 0.0461], ["P", "3a", 0, 0, 0.2513], ["P", "3a", 0, 0, 0.4478], ["P", "3a", 0, 0, 0.8495], ["S", "3a", 0, 0, 0.6516]], "relaxed_in": "r²SCAN+rVV10", "starting_structure": "a calculated one, made by putting other elements into a structure from the Materials Project or the Crystallography Open Database and relaxing it with the learned potential PET-OMat"}, "values": {"band_gap_eV": 1.45, "gap_type": "direct", "valence_top_at": "Γ", "conduction_bottom_at": "Γ", "least_direct_gap_eV": 1.45, "numerical_error_eV": 0.07, "quasiparticle_weight_at_valence_top": 0.76, "quasiparticle_weight_at_conduction_bottom": 0.79, "gap_between_the_same_states_in_r²SCAN_eV": 1.02, "gap_between_the_same_states_with_bare_exchange_eV": 6.2, "band_gap_with_spin_orbit_eV": 1.42, "least_direct_gap_with_spin_orbit_eV": 1.42}, "ground_state": {"method": "r²SCAN+rVV10", "program": "dft", "energy_above_hull_meV_per_atom": 38, "band_gap_eV": 0.98, "magnetic_order": "none"}, "notes_on_the_results": {"notes": ["G₀W₀ starts from r²SCAN without rVV10, whose gap on this structure is 1.02 eV.", "On 49 k-points, with the screening and the empty bands cut off at 100 eV, G₀W₀'s gap is an unconverged 1.42 eV. Extrapolating the mesh, from 25 and 49 points, changes that by +0.05 eV. Extrapolating the basis, by runs with harder PAW files and cutoffs of up to 260 eV on a coarser mesh, and by a remainder that is fitted to higher cutoffs in small cells, changes it by −0.02 eV. The numerical error is about ±0.07 eV, mostly from the basis."]}, "run_times": {"this_property": ["G₀W₀@r²SCAN quasiparticle energies with their ground state, 4 runs (10 atoms): from 11 s (4 k-points, 600 bands, 100 eV screening cutoff) to 44 s (25 k-points, 600 bands, 100 eV screening cutoff) on 4 vCPUs (AMD EPYC), summing to 1.9 min.", "G₀W₀@r²SCAN quasiparticle energies with their ground state, 2 runs (10 atoms): 27 s (49 k-points, 600 bands, 100 eV screening cutoff) and 48 s (4 k-points, 2,390 bands, 260 eV screening cutoff) on 16 vCPUs.", "r²SCAN+rVV10 single point with band energies (10 atoms, 121 k-points, bands at 11 k-points): 22 s on 4 vCPUs (Intel Xeon Platinum 8375C).", "r²SCAN single point, 2 runs (10 atoms): 6 s (49 k-points) and 13 s (196 k-points) on 4 vCPUs (AMD EPYC).", "r²SCAN single point with band energies, 2 runs (10 atoms, 49 k-points): 6 s (bands at 3 k-points) and 11 s (bands at 28 k-points) on 4 vCPUs (AMD EPYC).", "r²SCAN+SOC single point with band energies (10 atoms, 49 k-points, with a search for the band edges over many further k-points): 26 s on 4 vCPUs (Intel Xeon 6975P-C).", "Together these used 33 vCPU-minutes."]}}